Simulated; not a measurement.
{"formula": "Cs3AuGe4", "space_group": "Pmmn", "property": "refractive index and optical absorption", "method": {"name": "r²SCAN by independent particles, moved to HSE06's gap, without excitons, local fields, phonons or spin–orbit coupling", "program": "dft", "known_error": "In our tests on 54 crystals with direct gaps over 1.2 eV, it missed the refractive index measured below the gap by 3% on average, while Abbe numbers were about a quarter too high, and absorption near the edge was often only half the measured."}, "notes": ["If p, d or f levels of Au form a band edge, spin–orbit coupling mixes them, which can shrink the spread between polarisations.", "The onsets share the error of HSE06's gap. In our tests on 150 semiconductors to which it gave 1 to 4 eV, HSE06 missed the measured gap by 0.3 eV on average, and was up to about 1 eV too narrow in ionic ones.", "Coordinates of k are in the reciprocal axes of the conventional cell.", "The remaining notes are on the crystal's structure and ground state.", "In an intermetallic compound, boride, carbide or silicide of a transition metal, the gap in r²SCAN can be too wide as well as too narrow.", "With spin–orbit coupling a gap in r²SCAN is usually too narrow, so it needn't be nearer the real one than the gap without."], "caution": "Some of these results are doubtful; see the notes after them.", "structure": {"origin_choice": 2, "cell": {"a": 7.268, "b": 13.158, "c": 6.162}, "sites": [["Cs", "2a", 0.25, 0.25, 0.0675], ["Cs", "4e", 0.25, 0.0159, 0.6572], ["Au", "2b", 0.25, 0.75, 0.8027], ["Ge", "4e", 0.25, 0.6461, 0.1658], ["Ge", "4f", 0.5636, 0.25, 0.564]], "relaxed_in": "r²SCAN", "starting_structure": "a measured one from the Crystallography Open Database"}, "values": {"refractive_index_at_long_wavelengths": 2.92, "electronic_permittivity": 8.67, "refractive_index_at_589_nm": 3.39, "refractive_index_at_589_nm_by_polarisation": {"along a": 3.08, "along b": 3.07, "along c": 4.02}, "birefringence_at_long_wavelengths": 0.875, "birefringence_at_589_nm": 0.952, "abbe_number": null, "onset_of_direct_absorption_at_1_per_μm_eV": 1.45, "onset_above_band_gap_eV": 0.11, "onset_of_direct_absorption_at_10_per_μm_eV": 1.61, "direct_absorption_at_589_nm_per_μm": 21, "efficiency_of_an_ideal_solar_cell_0.5_μm_thick_by_direct_absorption_percent": 29.5}, "ground_state": {"method": "r²SCAN", "program": "dft", "energy_above_hull_meV_per_atom": 0, "magnetic_order": "none"}, "notes_on_the_results": {"notes": ["Every transition is moved up by 0.25 eV, which makes the least direct gap 1.45 eV, as in HSE06. The band gap in HSE06 is 1.34 eV, and without phonons nothing is absorbed between the two.", "The transition across r²SCAN's least direct gap, at a point near k = (0.33, 0.5, 0), is allowed: its Kane energy 2|p|²/m is 1.60 eV, as a mean over polarisations (0.56 along a, 0.01 along b and 4.2 along c). Several states lie at each end, and the Kane energy is summed over those at one end.", "Some polarisation reaches 1 per μm at 1.45 eV, and at 1.60 eV all of them do, a spread of 0.15 eV. By axis, it is first reached at 1.46 eV along a, 1.60 eV along b and 1.45 eV along c.", "Up to 8 eV, the mean ε₂, smoothed, has peaks of 6.7 at 2.1 eV and 14 at 3.2 eV.", "Light of 589 nm lies above the direct gap, so the index there is the real part of a complex one, which we haven't tested and which can change fast with the wavelength. The mean index doesn't rise from 656 nm to 486, where it is 3.42 and 3.17, so it has no Abbe number.", "The mean indices, the absorption, its onsets and the efficiency are from n and k averaged over the three principal polarisations, whose permittivities are the eigenvalues of the complex tensor. The electronic permittivity is the mean of those eigenvalues in the static limit, and so needn't be the mean index squared. At 589 nm the three polarisations have indices of 3.07, 3.08 and 4.02, and coefficients 4πk/λ of 3.9, 4.0 and 54 per μm. Where the polarisations differ much, a real film or powder can be far from their mean, depending on its grains' size and orientation.", "Sunlight (AM1.5G) offers 35.0 mA/cm² above the band gap of 1.34 eV, of which a film 500 nm thick on a mirror, with no reflection at its front, absorbs 30.8 by direct transitions. With only the radiative loss of a perfect absorber with that gap, a film's efficiency would be 29.5%.", "Spin–orbit coupling, which is left out, narrows the least direct gap by 0.10 eV, and may move the onsets by as much."]}, "run_times": {"this_property": ["HSE06 single point with band energies (16 atoms, 24 k-points, bands at 7 k-points): 32 s on 32 vCPUs (AMD EPYC).", "r²SCAN single point with independent-particle optics, 2 runs (16 atoms, 36 k-points): 31 s (1 k-point for the optics, 28 empty bands) and 12 min (100 empty bands) on 4 vCPUs (AMD EPYC).", "Together these used 66 vCPU-minutes."]}}